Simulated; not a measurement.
{"property": "binding energies and charge levels of a defect pair", "host": "α-quartz SiO₂", "formula": "SiO2", "space_group": "P3_221", "defect": "Zr on a site of Si next to an interstitial Na", "symbol": "Zr_Si–Na_i", "method": "The defects' values and the gaps are calculated by DFT, and not measured. The main ones are the hybrid HSE06's, with PBE0's and r²SCAN's beside them where those were obtained. The program is the DFT code, a plane-wave PAW code, at 420 eV, with one mean-value k-point in each supercell. In every functional the cell is held at r²SCAN's lattice, and the host's sites and the distances between them are r²SCAN's. At each charge r²SCAN relaxed many starts in the small cell (sites, bonds made or broken, spins and random moves), and the best of those in the main cell. HSE06 then relaxed the best few at the charges that might be stable, with further starts where a carrier might settle on one atom. PBE0, whose gap is wider, relaxed HSE06's lowest states again. Charged cells have Kumagai and Oba's correction (Phys. Rev. B 89, 195205), by our own code, with the static permittivity. Band edges are the perfect crystal's in the same functional, a hybrid's from a coarse mesh plus r²SCAN's change to a fine one, and they aren't shifted to the measured gap. As a check of the size, r²SCAN's lowest structures were relaxed again in the large cell. There is no spin–orbit coupling, dispersion term or vibrational energy. Each run's spin is collinear and fixed. Open shells with no net spin were tried only on dangling bonds in a covalent crystal, or where some moments had turned over by themselves. Holes on separate anions were mostly tried only with parallel spins, so their net spin is undecided.", "known_error": "Against 60 measured levels of pairs, most of them in Si and none a deep one in an oxide, this method's HSE06 missed by 0.09 eV on average and by at most 0.42, so close levels or spins may be in the wrong order, and 14 of the 60 came out metastable or at or beyond a band's edge. Against 18 measured binding energies HSE06 missed by 0.21 eV on average and by at most 0.74, nearly always binding too strongly. Other functionals' values weren't checked against measurements. Levels in wide-gap oxides and nitrides are probably less sure, since they move with the share of exact exchange. The large cell moved about 95% of r²SCAN's levels and bindings by 0.09 eV or less, though it tends to move a layered host's further. Searching 61 defects again, with three times the random moves, found a lower state in HSE06 for 5 of them, by 0.2 to 0.5 eV, and at 7 of 183 stable charges.", "definitions": "The two parts are nearest neighbours of their kinds of site, and an interstitial lies beside its partner or on an atom beside it. A binding energy is the separate parts' energy less the pair's, so it's positive where they attract. At a fixed charge the parts share it in the cheapest way that their counted states allow, which may leave a hole (h⁺) or an electron (e⁻) to the crystal. At a given Fermi level each has its own stable charge, and electrons come and go at that level. A neutral defect is the lowest of its neutral state and its charged ones with their carriers given to the crystal, at the band's edge or self-trapped. Each charge has the lowest sites, shape and spin that were found for it, so a level may join states on unlike sites. Levels are thermodynamic. Stable charges, structures and unlabelled values are HSE06's. A level at or just beyond an edge is of a localised state, and may lie inside the real gap, above all where HSE06's is too narrow. Another functional's values are for the same charges, from its own valence band, and may lie outside its own gap. They're left out where no such state was obtained in it, or its lowest isn't counted. A state isn't counted if a carrier has over 30% of its weight spread on the far half of the atoms, so shallow, hydrogen-like levels are missing, and such a donor or acceptor shows as charged across the gap. Nor is one in which the host breaks down at an extreme charge, by joining its anions with more holes than the parts bring or by further atoms leaving their sites, though most that have a milder charge's shape do count, as do most pairs with v_O at +2. Such states weren't searched in full. A state's energy is its cell's less the perfect cell's, with its electrons exchanged at the valence band's top and no reservoir for its atoms. Its nearest atoms are in Å from its middle. An atom's moment is the spin in its share of the cell, which can be a neighbour's dangling bond's. A small v is a vacancy.", "notes_with_values_in_HSE06_unless_they_name_another_method": ["Some of these results are doubtful; see the notes after them."], "band_gap_eV": {"HSE06": 7.78, "PBE0": 8.55, "r2SCAN": 6.6}, "binding_energies": {"at_fixed_charge": [{"reaction": "Zr_Si(0) + Na_i(+1) → Zr_Si–Na_i(+1)", "binding_eV": {"HSE06": 0.16, "PBE0": 0.16, "r2SCAN": 0.17, "r2SCAN_in_the_large_cell": 0.11}}, {"reaction": "Zr_Si(0) + Na_i(-1) → Zr_Si–Na_i(-1)", "binding_eV": {"HSE06": 1.1, "PBE0": 1.11, "r2SCAN": 1.08, "r2SCAN_in_the_large_cell": 0.96}}], "by_fermi_level_in_HSE06": [{"fermi_level": "the valence band's top", "reaction": "Zr_Si(0) + Na_i(+1) → Zr_Si–Na_i(+1)", "binding_eV": {"HSE06": 0.16}}, {"fermi_level": "mid-gap", "reaction": "Zr_Si(0) + Na_i(+1) → Zr_Si–Na_i(+1)", "binding_eV": {"HSE06": 0.16}}, {"fermi_level": "the conduction band's bottom", "reaction": "Zr_Si(-1) + Na_i(-1) → Zr_Si–Na_i(-1) + e⁻", "binding_eV": {"HSE06": 0.83}}], "between_neutral_defects_in_HSE06": {"binding_eV": {"HSE06": 1.08}, "with_their_carriers_in_the_crystal": []}}, "stable_charges_in_HSE06": [1, -1], "charge_transition_levels": [{"transition": "(+1/-1)", "above_valence_band_eV": {"HSE06": 6.31, "PBE0": 6.7, "r2SCAN": 5.44, "r2SCAN_in_the_large_cell": 5.46}, "below_conduction_band_in_HSE06_eV": 1.47}], "levels_of_metastable_charges_between": [{"transition": "(+1/0)", "above_valence_band_eV": {"HSE06": 6.47, "r2SCAN": 5.55}, "below_conduction_band_in_HSE06_eV": 1.31}, {"transition": "(0/-1)", "above_valence_band_eV": {"HSE06": 6.15, "r2SCAN": 5.32}, "below_conduction_band_in_HSE06_eV": 1.64}], "parts_alone": {"Zr_Si": {"stable_charges_in_HSE06": [0, -1], "charge_transition_levels": [{"transition": "(0/-1)", "above_valence_band_eV": {"HSE06": 7.5, "PBE0": 7.9, "r2SCAN": 6.55, "r2SCAN_in_the_large_cell": 6.57}, "below_conduction_band_in_HSE06_eV": 0.28}]}, "Na_i": {"stable_charges_in_HSE06": [1, -1], "charge_transition_levels": [{"transition": "(+1/-1)", "above_valence_band_eV": {"HSE06": 6.78, "PBE0": 7.18, "r2SCAN": 5.89, "r2SCAN_in_the_large_cell": 5.88}, "below_conduction_band_in_HSE06_eV": 1.0}], "levels_of_metastable_charges_between": [{"transition": "(+1/0)", "above_valence_band_eV": {"HSE06": 7.39, "r2SCAN": 6.42}, "below_conduction_band_in_HSE06_eV": 0.39}, {"transition": "(0/-1)", "above_valence_band_eV": {"HSE06": 6.17, "r2SCAN": 5.37}, "below_conduction_band_in_HSE06_eV": 1.62}]}}, "states": [{"method": "HSE06", "charge": 1, "stable_for_fermi_levels_eV": [0.0, 6.31], "net_spin_μB": 0, "structure": "One Zr lies 0.54 Å from a 4-fold site of Si, with 4 O at 1.91 to 1.97 Å. One Na lies between the sites, with 6 O at 2.19 to 2.57 Å and 1 Si at 2.81 Å. Those two atoms are 3.10 Å apart.", "energy_eV": {"HSE06": -5041.682}, "of_which_Kumagai_Oba_correction_eV": 0.573, "nearest_atoms": ["Zr -1.52 0.03 0.32", "Na 1.52 -0.03 -0.32", "O -2.52 1.39 1.21", "O -2.51 -1.35 -0.54", "O -0.36 0.85 -1.03", "O -0.02 -0.68 1.38", "O 3.36 -1.21 -0.33"], "next_state_found": {"method": "HSE06", "higher_by_eV": {"HSE06": 0.14}, "net_spin_μB": 0, "structure": "One Na lies between the sites, with 6 O at 2.16 to 2.61 Å and 1 Si at 2.80 Å. One Zr lies 0.43 Å from a 4-fold site of Si, with 4 O at 1.90 to 1.96 Å. Those two atoms are 3.13 Å apart."}}, {"method": "HSE06", "charge": 0, "stable_for_fermi_levels_eV": null, "net_spin_μB": 1, "structure": "One Na lies between the sites, with 6 O at 2.14 to 2.47 Å. One Zr lies 0.59 Å from a 4-fold site of Si, with 4 O at 1.97 to 2.06 Å. Those two atoms are 3.16 Å apart. Its largest moments, in μB, are 0.68 on Zr.", "energy_eV": {"HSE06": -5035.212}, "of_which_Kumagai_Oba_correction_eV": 0}, {"method": "HSE06", "charge": -1, "stable_for_fermi_levels_eV": [6.31, 7.78], "net_spin_μB": 0, "structure": "One O lies between the sites, with 1 Si at 1.73 Å and 1 Zr at 1.87 Å. One Zr lies 0.77 Å from a 4-fold site of Si, with 4 O at 1.87 to 2.16 Å. One Na lies between the sites, with 4 O at 2.13 to 2.34 Å. A 2-fold site of O is empty, 1.81 Å from the O, 1.10 Å from the Zr and 3.70 Å from the Na.", "energy_eV": {"HSE06": -5029.065}, "of_which_Kumagai_Oba_correction_eV": 0.09, "nearest_atoms": ["O -1.77 -0.62 0.60", "Zr -0.37 0.37 -0.13", "Na 2.73 0.75 0.30", "Si -0.63 -1.57 -2.02", "Si -2.99 -1.33 1.61", "O -0.91 2.22 0.36", "O 1.04 -0.22 1.17", "O 1.25 1.26 -1.25", "O 4.59 1.89 0.48", "O -1.87 -1.32 2.84"], "next_state_found": {"method": "HSE06", "higher_by_eV": {"HSE06": 0.05}, "net_spin_μB": 0, "structure": "One O lies between the sites, with 1 Si at 1.73 Å and 1 Zr at 1.87 Å. One Zr lies 0.77 Å from a 4-fold site of Si, with 4 O at 1.87 to 2.15 Å. One Na lies between the sites, with 4 O at 2.14 to 2.24 Å. A 2-fold site of O is empty, 1.86 Å from the O, 1.13 Å from the Zr and 3.55 Å from the Na."}}], "search": {"charges_tried": [-3, -2, -1, 0, 1], "r2SCAN_relaxations_in_the_small_cell": 298, "r2SCAN_relaxations_in_the_main_cell": 42, "HSE06_relaxations": 15}, "host_crystal": {"lattice": "relaxed in r²SCAN", "primitive_cell_Å": ["4.9208 0.0000 0.0000", "-2.4604 4.2615 0.0000", "0.0000 0.0000 5.4165"], "atoms_Å": ["Si 2.3079 0.0000 3.6110", "Si -1.1539 1.9987 1.8055", "Si 1.3064 2.2628 0.0000", "O -1.0889 3.1153 2.9720", "O 0.3069 1.7608 1.1665", "O 0.7820 3.6469 4.7775", "O 3.2424 0.6146 2.4444", "O 1.3715 1.1462 4.2499", "O 2.7673 2.5007 0.6389"], "static_permittivity_in_r2SCAN_xx_yy_zz": [4.4, 4.4, 4.6], "supercells": {"small": {"atoms": 72, "nearest_image_Å": 10.1}, "main": {"atoms": 144, "nearest_image_Å": 13, "matrix": [[-2, 1, 0], [-2, -3, 0], [2, 1, 2]], "k_point": [0.23, -0.23, -0.25]}, "large": {"atoms": 288, "nearest_image_Å": 16.9}}}, "notes_on_the_results": {"notes_with_values_in_HSE06_unless_they_name_another_method": ["Zr_Si–Na_i(-1) has more of the host's atoms off their sites than at +1, so its further carriers may be held by the rearranged host as much as by the defect.", "Zr_Si(-2) has a state in which atoms of the host have left their sites to take the further electrons, which isn't counted. It would lie under the more positive charges for a Fermi level above 7.19 eV.", "Na_i(-1) has more of the host's atoms off their sites than at +1, so its further carriers may be held by the rearranged host as much as by the defect."]}, "run_times": ["search of many r²SCAN relaxations, four at a time, in the small cell, 8 runs (72 to 73 atoms): 691 to 1,456 s each on 16 vCPUs (AMD EPYC).", "r²SCAN relaxation, in the main cell, 43 runs: 29 to 310 s each on 8 vCPUs (AMD EPYC, Intel Xeon).", "HSE06 band edges, in the primitive cell (9 atoms): 14 s on 32 vCPUs (AMD EPYC).", "r²SCAN band edges, in the primitive cell, 2 runs (9 atoms): 5 to 16 s each on 32 vCPUs (AMD EPYC).", "HSE06 relaxation, in the main cell, 16 runs: 5 to 20 s each on one H100.", "r²SCAN relaxation, in the large cell: 27 s on 32 vCPUs (AMD EPYC).", "r²SCAN relaxation, in the large cell, 2 runs: 6 to 8 s each on one H100.", "PBE0 relaxation, in the main cell, 3 runs: 5 to 6 s each on one H100.", "PBE0 band edges, in the primitive cell (9 atoms): 12 s on 32 vCPUs (AMD EPYC)."]}